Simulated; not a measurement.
{"material": "amorphous Tm₂O₃ on InP", "family": "amorphous insulators on silicon, germanium and other cubic channels", "design": {"channel": "InP", "host": "Tm", "guest": null, "share": 0.4, "nitrogen": 0}, "what": "one periodic stack of amorphous Tm₂O₃ and InP(001), with two interfaces", "formula": "In48Tm54O93P40", "method": "A stack is periodic, with two abrupt interfaces on InP(001), and has no native oxide, interlayer, hydrogen or fixed charge. Both of the channel's faces end in In. The insulator has just enough extra anions to take the electrons of the faces' cut bonds. The insulator was melted and quenched between the faces by the learned potential PET-MAD, with every mass set to 25 u, under restraints that keep the channel whole, its back bonds free of anions, the anions apart and the film unpolarised. Then r²SCAN relaxed it for up to about eight steps at one k-point, with the channel's inner planes held, and lined up the two sides by the potentials at their atoms. The insulator's edges are medians over 6 cells of the glass alone, which PET-MAD quenched and r²SCAN relaxed. They are from PBE0 with 1/ε∞ of exact exchange, in one snapshot of PET-MAD's zero-point and 300 K vibrations. The channel's edges are HSE06's at r²SCAN's lattice, with the valence edge raised as spin–orbit coupling raises r²SCAN's. The code is our DFT code, but for the channel's lattice and spin–orbit shift and the glass's ε∞, which are VASP's.", "check_against_measurements": {"summary": "This method failed its check, against internal photoemission from one group on 12 channels and photoemission from seven groups on silicon. Between channels, a change in the insulator's conduction edge over the channel's valence edge was 0.68 eV off (root mean square), where 0.5 was allowed and predicting no change gives 0.70. A change of insulator was 0.69 eV off for electrons, against 0.64, and 0.87 for holes, against 0.92. Without silica, both were about twice as far off as predicting no change. Against internal photoemission, the conduction edges of insulators other than silica lay 0.5 eV too low on silicon, on average, and 0.5 eV too high on germanium. Barriers for holes were 0.7 eV too high on average, and Al₂O₃'s and HfO₂'s on silicon 0.9 to 2.3 eV too high. Nine of the alloy channels weren't compared, SiGe among them. The channel's gap, which the barrier for electrons subtracts, is unchecked, as are the density, the permittivity and the bonds.", "properties": {}}, "known_limit": "Where our DFT code holds a lanthanide's 4f shell in the core, it uses pslibrary's PAW files with an added f projector. That projector was set by agreement with VASP, so a repeat in VASP isn't wholly independent.", "caveats": ["The potential feels no long-range field, and it sets where the ions near the interface end up, and so the interface's dipole. Melting eight pairs again in r²SCAN moved their mean barriers by up to 0.7 eV, and the standard errors leave that out.", "A stack has a gap if r²SCAN gives it over 0.3 eV at its one k-point. The others are averaged in, and the mean is unsound if they are the majority.", "The learned potential treated Tm as Lu. DFT has Tm with its 4f shell in the core, so the edges leave out any 4f levels.", "By our own rule, a cell is partly crystallised if its cations' strongest Bragg peak is over half a perfect crystal's. Glassy ones have 0.15 to 0.4 of it, and some lie between.", "The hybrid's gaps of these glasses can miss those of real films by about 2 eV either way. Silica's is 9.9 eV against a measured 8.9 (Afanas'ev and Stesmans, 2000)."], "this_stack": {"electron_barrier_ev": 2.291, "hole_barrier_ev": 2.036, "r2scan_gap_at_one_k_point_ev": 1.791}, "mean_of_all_stacks": {"electron_barrier_ev": 2.398, "hole_barrier_ev": 1.93, "percent_with_a_gap": 100.0}, "partly_crystallised": false, "strongest_bragg_peak_of_the_cations": 0.353, "mean_atom_of_the_channel_faces": {"bonds_to_insulator_anions": 2.562, "bonds_to_insulator_cations": 0.0, "bonds_along_the_face": 0.0, "share_with_under_four_bonds": 0.062}, "largest_force_left_ev_angstrom": 0.101, "quench_ps": 14.4, "structure_from_learned_potential": {"lattice_angstrom": [[11.81, 0.0, 0.0], [0.0, 11.81, 0.0], [0.0, 0.0, 31.443]], "sites_fractional": [["In", 0.0167, 0.0181, 0.4555], ["In", 0.2743, 0.2602, 0.473], ["In", 0.0212, 0.5084, 0.4691], ["In", 0.2454, 0.7372, 0.4809], ["In", 0.5171, 0.0155, 0.4636], ["In", 0.7288, 0.2423, 0.4803], ["In", 0.4865, 0.5428, 0.4795], ["In", 0.8012, 0.7732, 0.4672], ["P", 0.139, 0.3747, 0.4246], ["P", 0.3817, 0.1332, 0.42], ["P", 0.1427, 0.8717, 0.4232], ["P", 0.3735, 0.6414, 0.4225], ["P", 0.6218, 0.3871, 0.4305], ["P", 0.8665, 0.1399, 0.4223], ["P", 0.6405, 0.874, 0.424], ["P", 0.8897, 0.6234, 0.4208], ["In", 0.0034, 0.2557, 0.3762], ["In", 0.2563, 0.0042, 0.3749], ["In", 0.0094, 0.7564, 0.3746], ["In", 0.2571, 0.505, 0.3761], ["In", 0.5104, 0.2624, 0.3766], ["In", 0.7549, 0.0053, 0.3746], ["In", 0.5062, 0.7558, 0.3756], ["In", 0.7484, 0.4974, 0.3779], ["P", 0.125, 0.125, 0.3286], ["P", 0.375, 0.375, 0.3286], ["P", 0.125, 0.625, 0.3286], ["P", 0.375, 0.875, 0.3286], ["P", 0.625, 0.125, 0.3286], ["P", 0.875, 0.375, 0.3286], ["P", 0.625, 0.625, 0.3286], ["P", 0.875, 0.875, 0.3286], ["In", 0.0, 0.0, 0.2817], ["In", 0.25, 0.25, 0.2817], ["In", 0.0, 0.5, 0.2817], ["In", 0.25, 0.75, 0.2817], ["In", 0.5, 0.0, 0.2817], ["In", 0.75, 0.25, 0.2817], ["In", 0.5, 0.5, 0.2817], ["In", 0.75, 0.75, 0.2817], ["P", 0.125, 0.375, 0.2347], ["P", 0.375, 0.125, 0.2347], ["P", 0.125, 0.875, 0.2347], ["P", 0.375, 0.625, 0.2347], ["P", 0.625, 0.375, 0.2347], ["P", 0.875, 0.125, 0.2347], ["P", 0.625, 0.875, 0.2347], ["P", 0.875, 0.625, 0.2347], ["In", 0.0, 0.25, 0.1878], ["In", 0.25, 0.0, 0.1878], ["In", 0.0, 0.75, 0.1878], ["In", 0.25, 0.5, 0.1878], ["In", 0.5, 0.25, 0.1878], ["In", 0.75, 0.0, 0.1878], ["In", 0.5, 0.75, 0.1878], ["In", 0.75, 0.5, 0.1878], ["P", 0.125, 0.125, 0.1409], ["P", 0.375, 0.375, 0.1409], ["P", 0.125, 0.625, 0.1409], ["P", 0.375, 0.875, 0.1409], ["P", 0.625, 0.125, 0.1409], ["P", 0.875, 0.375, 0.1409], ["P", 0.625, 0.625, 0.1409], ["P", 0.875, 0.875, 0.1409], ["In", 0.0019, 0.0002, 0.0926], ["In", 0.2411, 0.2572, 0.0922], ["In", 0.9976, 0.5036, 0.0944], ["In", 0.247, 0.7545, 0.0917], ["In", 0.4985, 0.9955, 0.0933], ["In", 0.7467, 0.2551, 0.0953], ["In", 0.4952, 0.5026, 0.0942], ["In", 0.7516, 0.7489, 0.0929], ["P", 0.1136, 0.3846, 0.043], ["P", 0.3601, 0.1168, 0.047], ["P", 0.1273, 0.8844, 0.0418], ["P", 0.374, 0.6245, 0.0451], ["P", 0.6258, 0.3853, 0.0458], ["P", 0.87, 0.1306, 0.0484], ["P", 0.6197, 0.8643, 0.0443], ["P", 0.8835, 0.6314, 0.0451], ["In", 0.9582, 0.2775, 0.9991], ["In", 0.2636, 0.987, 0.9864], ["In", 0.0091, 0.7562, 0.9922], ["In", 0.2271, 0.5334, 0.9972], ["In", 0.5236, 0.2176, 0.0167], ["In", 0.7462, 0.0019, 0.0045], ["In", 0.5013, 0.7355, 0.9925], ["In", 0.7587, 0.5114, 0.9971], ["O", 0.5908, 0.1398, 0.5044], ["Tm", 0.5296, 0.0032, 0.5649], ["Tm", 0.9914, 0.2115, 0.7468], ["O", 0.1492, 0.3263, 0.7465], ["Tm", 0.3123, 0.9104, 0.7941], ["O", 0.1204, 0.1313, 0.4921], ["O", 0.2957, 0.9187, 0.7271], ["O", 0.7068, 0.2615, 0.6564], ["Tm", 0.4661, 0.2719, 0.8643], ["O", 0.6984, 0.6883, 0.8758], ["O", 0.9736, 0.6271, 0.8451], ["O", 0.7347, 0.702, 0.7654], ["O", 0.999, 0.03, 0.7515], ["O", 0.8687, 0.9007, 0.9718], ["Tm", 0.1146, 0.4981, 0.7228], ["Tm", 0.2861, 0.9769, 0.6602], ["O", 0.3349, 0.0932, 0.9373], ["O", 0.3442, 0.9733, 0.5917], ["Tm", 0.6126, 0.587, 0.7274], ["Tm", 0.7869, 0.4918, 0.5366], ["O", 0.9174, 0.8963, 0.493], ["O", 0.6992, 0.8838, 0.8202], ["Tm", 0.2635, 0.2572, 0.5951], ["O", 0.156, 0.9011, 0.8279], ["O", 0.9516, 0.8099, 0.785], ["O", 0.7223, 0.7357, 0.6151], ["O", 0.5827, 0.1346, 0.8876], ["Tm", 0.8977, 0.6779, 0.7322], ["Tm", 0.646, 0.8609, 0.7529], ["O", 0.6675, 0.9028, 0.5287], ["Tm", 0.8153, 0.8896, 0.636], ["O", 0.8015, 0.2085, 0.7354], ["O", 0.078, 0.1739, 0.8076], ["O", 0.1638, 0.9254, 0.9328], ["O", 0.255, 0.5891, 0.6914], ["O", 0.1865, 0.4554, 0.9409], ["Tm", 0.0045, 0.469, 0.8145], ["Tm", 0.2509, 0.0249, 0.5353], ["Tm", 0.4727, 0.3704, 0.7574], ["Tm", 0.3394, 0.7847, 0.5807], ["O", 0.3671, 0.8015, 0.6538], ["O", 0.5548, 0.2325, 0.8025], ["Tm", 0.7946, 0.3781, 0.7013], ["O", 0.3863, 0.399, 0.5877], ["Tm", 0.3476, 0.7268, 0.7205], ["O", 0.9347, 0.676, 0.9389], ["O", 0.1429, 0.1268, 0.5772], ["Tm", 0.1284, 0.6946, 0.6504], ["O", 0.6209, 0.5804, 0.5199], ["O", 0.7752, 0.5638, 0.6916], ["O", 0.8207, 0.3621, 0.9675], ["O", 0.8433, 0.1686, 0.527], ["O", 0.0941, 0.7286, 0.725], ["Tm", 0.3682, 0.5024, 0.6487], ["O", 0.9385, 0.9283, 0.582], ["Tm", 0.0176, 0.2448, 0.5365], ["Tm", 0.5542, 0.7713, 0.6533], ["O", 0.2041, 0.6673, 0.871], ["O", 0.006, 0.6891, 0.5988], ["O", 0.9117, 0.7787, 0.6759], ["O", 0.3383, 0.1965, 0.5331], ["O", 0.4991, 0.9195, 0.79], ["O", 0.6327, 0.8959, 0.9102], ["Tm", 0.0192, 0.3885, 0.6285], ["Tm", 0.5135, 0.2253, 0.6588], ["O", 0.4355, 0.6618, 0.9371], ["O", 0.8299, 0.6903, 0.5282], ["Tm", 0.7515, 0.2275, 0.5902], ["Tm", 0.1141, 0.7215, 0.807], ["O", 0.0534, 0.1846, 0.9559], ["O", 0.2806, 0.2364, 0.8743], ["O", 0.5462, 0.1868, 0.5922], ["O", 0.1891, 0.8438, 0.5356], ["Tm", 0.9828, 0.017, 0.9316], ["O", 0.4165, 0.9589, 0.5128], ["O", 0.7308, 0.0425, 0.6003], ["O", 0.7712, 0.3093, 0.8628], ["O", 0.3307, 0.0847, 0.8164], ["O", 0.5199, 0.5966, 0.6631], ["O", 0.296, 0.7322, 0.7864], ["O", 0.4445, 0.5508, 0.7568], ["Tm", 0.074, 0.5847, 0.907], ["Tm", 0.0106, 0.7813, 0.5446], ["Tm", 0.78, 0.7725, 0.9294], ["O", 0.2604, 0.622, 0.6035], ["Tm", 0.7057, 0.2617, 0.9206], ["O", 0.8496, 0.4636, 0.5993], ["O", 0.1225, 0.6175, 0.5069], ["Tm", 0.2925, 0.77, 0.9183], ["O", 0.478, 0.6474, 0.8509], ["Tm", 0.5473, 0.8158, 0.8528], ["O", 0.9435, 0.2277, 0.6012], ["Tm", 0.4957, 0.2982, 0.5415], ["O", 0.8764, 0.8881, 0.8787], ["O", 0.3785, 0.3861, 0.8177], ["O", 0.0587, 0.0832, 0.8775], ["O", 0.8352, 0.1232, 0.914], ["O", 0.3758, 0.4097, 0.5003], ["Tm", 0.7376, 0.2684, 0.7969], ["O", 0.6813, 0.3417, 0.5404], ["O", 0.565, 0.114, 0.71], ["O", 0.9223, 0.4005, 0.507], ["O", 0.954, 0.5233, 0.7534], ["O", 0.6167, 0.1135, 0.9759], ["Tm", 0.7395, 0.0153, 0.8685], ["O", 0.1978, 0.3656, 0.6485], ["Tm", 0.4755, 0.0985, 0.7701], ["O", 0.3571, 0.2208, 0.7499], ["O", 0.9024, 0.0189, 0.6707], ["O", 0.6653, 0.637, 0.9633], ["Tm", 0.0306, 0.0666, 0.6254], ["O", 0.9127, 0.3223, 0.7964], ["Tm", 0.816, 0.9953, 0.5393], ["O", 0.5178, 0.8182, 0.5871], ["O", 0.9646, 0.3299, 0.689], ["Tm", 0.2414, 0.0379, 0.879], ["O", 0.0202, 0.5497, 0.6644], ["Tm", 0.1586, 0.2946, 0.9172], ["O", 0.1621, 0.6782, 0.9638], ["O", 0.5593, 0.3861, 0.9049], ["Tm", 0.8254, 0.7499, 0.83], ["O", 0.5308, 0.7556, 0.7224], ["O", 0.656, 0.4075, 0.7491], ["Tm", 0.2476, 0.2463, 0.6962], ["Tm", 0.8632, 0.6201, 0.6336], ["O", 0.1284, 0.8902, 0.6474], ["O", 0.137, 0.3708, 0.5621], ["Tm", 0.261, 0.5134, 0.5481], ["O", 0.4018, 0.8777, 0.9702], ["Tm", 0.2411, 0.248, 0.8038], ["O", 0.428, 0.3626, 0.6883], ["O", 0.3882, 0.8993, 0.8781], ["Tm", 0.9396, 0.2261, 0.8573], ["Tm", 0.0347, 0.9042, 0.7081], ["Tm", 0.6513, 0.7377, 0.5526], ["O", 0.6862, 0.9103, 0.6866], ["Tm", 0.7411, 0.0983, 0.6891], ["Tm", 0.9985, 0.9919, 0.8158], ["O", 0.1402, 0.1057, 0.6791], ["O", 0.3651, 0.6607, 0.5249], ["O", 0.0459, 0.3807, 0.8756], ["O", 0.163, 0.5378, 0.7922], ["Tm", 0.3444, 0.5714, 0.8149], ["Tm", 0.5669, 0.5731, 0.9035], ["O", 0.3489, 0.158, 0.6483], ["O", 0.8356, 0.1042, 0.8213], ["Tm", 0.4974, 0.0103, 0.9304]]}, "structure_after_r2scan": {"lattice_angstrom": [[11.81, 0.0, 0.0], [0.0, 11.81, 0.0], [0.0, 0.0, 31.443]], "sites_fractional": [["In", 0.0082, 0.0119, 0.457], ["In", 0.2756, 0.255, 0.4741], ["In", 0.0165, 0.5013, 0.4689], ["In", 0.2402, 0.7282, 0.4825], ["In", 0.5134, 0.0138, 0.4643], ["In", 0.727, 0.2376, 0.4823], ["In", 0.4799, 0.5362, 0.4806], ["In", 0.7985, 0.7717, 0.4684], ["P", 0.1383, 0.3692, 0.4254], ["P", 0.3794, 0.1309, 0.4197], ["P", 0.1387, 0.8685, 0.4247], ["P", 0.3702, 0.6388, 0.4235], ["P", 0.6206, 0.3846, 0.4317], ["P", 0.8629, 0.1376, 0.4231], ["P", 0.6381, 0.8718, 0.4254], ["P", 0.8868, 0.622, 0.4215], ["In", 0.001, 0.2528, 0.377], ["In", 0.2526, 0.0007, 0.3757], ["In", 0.0073, 0.7542, 0.3753], ["In", 0.2549, 0.5024, 0.3768], ["In", 0.51, 0.2615, 0.3774], ["In", 0.7525, 0.0028, 0.3752], ["In", 0.504, 0.7536, 0.3764], ["In", 0.7459, 0.4954, 0.3787], ["P", 0.125, 0.125, 0.3286], ["P", 0.375, 0.375, 0.3286], ["P", 0.125, 0.625, 0.3286], ["P", 0.375, 0.875, 0.3286], ["P", 0.625, 0.125, 0.3286], ["P", 0.875, 0.375, 0.3286], ["P", 0.625, 0.625, 0.3286], ["P", 0.875, 0.875, 0.3286], ["In", 0.0, 0.0, 0.2817], ["In", 0.25, 0.25, 0.2817], ["In", 0.0, 0.5, 0.2817], ["In", 0.25, 0.75, 0.2817], ["In", 0.5, 0.0, 0.2817], ["In", 0.75, 0.25, 0.2817], ["In", 0.5, 0.5, 0.2817], ["In", 0.75, 0.75, 0.2817], ["P", 0.125, 0.375, 0.2347], ["P", 0.375, 0.125, 0.2347], ["P", 0.125, 0.875, 0.2347], ["P", 0.375, 0.625, 0.2347], ["P", 0.625, 0.375, 0.2347], ["P", 0.875, 0.125, 0.2347], ["P", 0.625, 0.875, 0.2347], ["P", 0.875, 0.625, 0.2347], ["In", 0.0, 0.25, 0.1878], ["In", 0.25, 0.0, 0.1878], ["In", 0.0, 0.75, 0.1878], ["In", 0.25, 0.5, 0.1878], ["In", 0.5, 0.25, 0.1878], ["In", 0.75, 0.0, 0.1878], ["In", 0.5, 0.75, 0.1878], ["In", 0.75, 0.5, 0.1878], ["P", 0.125, 0.125, 0.1409], ["P", 0.375, 0.375, 0.1409], ["P", 0.125, 0.625, 0.1409], ["P", 0.375, 0.875, 0.1409], ["P", 0.625, 0.125, 0.1409], ["P", 0.875, 0.375, 0.1409], ["P", 0.625, 0.625, 0.1409], ["P", 0.875, 0.875, 0.1409], ["In", 0.0006, 0.0002, 0.0927], ["In", 0.2397, 0.2569, 0.0916], ["In", 0.0045, 0.4958, 0.0934], ["In", 0.244, 0.7559, 0.0932], ["In", 0.4998, 0.995, 0.0923], ["In", 0.7459, 0.2554, 0.094], ["In", 0.5016, 0.4963, 0.0943], ["In", 0.7472, 0.7531, 0.0922], ["P", 0.121, 0.384, 0.0392], ["P", 0.3549, 0.1117, 0.0476], ["P", 0.1199, 0.8759, 0.0426], ["P", 0.37, 0.6218, 0.0506], ["P", 0.6312, 0.3875, 0.0432], ["P", 0.8652, 0.1235, 0.0475], ["P", 0.6226, 0.8705, 0.0405], ["P", 0.8773, 0.6234, 0.0492], ["In", 0.9575, 0.271, 0.0005], ["In", 0.2552, 0.9714, 0.988], ["In", 0.9935, 0.7388, 0.9955], ["In", 0.252, 0.5483, 0.9892], ["In", 0.5151, 0.2225, 0.0207], ["In", 0.7471, 0.0079, 0.9946], ["In", 0.4916, 0.7285, 0.9972], ["In", 0.7812, 0.5194, 0.9881], ["O", 0.5835, 0.1389, 0.5046], ["Tm", 0.5133, 0.9951, 0.5659], ["Tm", 0.9874, 0.1945, 0.7513], ["O", 0.1428, 0.3093, 0.749], ["Tm", 0.2925, 0.9002, 0.7926], ["O", 0.1136, 0.1216, 0.4935], ["O", 0.2562, 0.8957, 0.7263], ["O", 0.7044, 0.2581, 0.6611], ["Tm", 0.4573, 0.2596, 0.8677], ["O", 0.6725, 0.672, 0.8776], ["O", 0.9566, 0.6108, 0.8469], ["O", 0.7224, 0.6926, 0.7669], ["O", 0.0125, 0.0154, 0.7571], ["O", 0.8727, 0.8695, 0.9736], ["Tm", 0.1032, 0.4794, 0.724], ["Tm", 0.2807, 0.9631, 0.6597], ["O", 0.3178, 0.0823, 0.9397], ["O", 0.3363, 0.9626, 0.5913], ["Tm", 0.6043, 0.5765, 0.7294], ["Tm", 0.7827, 0.4847, 0.5359], ["O", 0.9106, 0.8947, 0.4959], ["O", 0.6818, 0.8738, 0.8228], ["Tm", 0.2624, 0.2424, 0.5969], ["O", 0.1447, 0.8838, 0.8311], ["O", 0.9361, 0.7961, 0.7895], ["O", 0.7152, 0.7232, 0.6162], ["O", 0.5686, 0.1187, 0.8899], ["Tm", 0.8901, 0.6661, 0.7338], ["Tm", 0.6338, 0.8527, 0.7544], ["O", 0.6596, 0.9034, 0.5338], ["Tm", 0.8162, 0.8722, 0.6401], ["O", 0.7991, 0.191, 0.7394], ["O", 0.0717, 0.1722, 0.8141], ["O", 0.1554, 0.9112, 0.9337], ["O", 0.2427, 0.5744, 0.6926], ["O", 0.1907, 0.4534, 0.9397], ["Tm", 0.9937, 0.4545, 0.8161], ["Tm", 0.2413, 0.0144, 0.5345], ["Tm", 0.468, 0.362, 0.7611], ["Tm", 0.3301, 0.7721, 0.5829], ["O", 0.3635, 0.7923, 0.6559], ["O", 0.5463, 0.2234, 0.8068], ["Tm", 0.7986, 0.3724, 0.7103], ["O", 0.3789, 0.389, 0.5891], ["Tm", 0.3391, 0.7073, 0.7222], ["O", 0.8979, 0.6276, 0.9462], ["O", 0.1381, 0.1145, 0.5788], ["Tm", 0.113, 0.6793, 0.6509], ["O", 0.6147, 0.5736, 0.5205], ["O", 0.7653, 0.5519, 0.6935], ["O", 0.8199, 0.3526, 0.9673], ["O", 0.8387, 0.1649, 0.5292], ["O", 0.0797, 0.7088, 0.7306], ["Tm", 0.3593, 0.4877, 0.6505], ["O", 0.9341, 0.9139, 0.5849], ["Tm", 0.0149, 0.2351, 0.5377], ["Tm", 0.5485, 0.7612, 0.655], ["O", 0.1866, 0.6484, 0.8709], ["O", 0.9952, 0.669, 0.598], ["O", 0.914, 0.7547, 0.6751], ["O", 0.334, 0.1862, 0.534], ["O", 0.4799, 0.9066, 0.7901], ["O", 0.6152, 0.8818, 0.913], ["Tm", 0.0171, 0.372, 0.6308], ["Tm", 0.513, 0.215, 0.6623], ["O", 0.397, 0.628, 0.9493], ["O", 0.8228, 0.686, 0.5283], ["Tm", 0.7554, 0.2354, 0.5949], ["Tm", 0.1002, 0.7073, 0.8081], ["O", 0.0372, 0.1773, 0.9526], ["O", 0.2709, 0.224, 0.8765], ["O", 0.5409, 0.1782, 0.5942], ["O", 0.1832, 0.8322, 0.5363], ["Tm", 0.9817, 0.996, 0.9376], ["O", 0.4096, 0.9539, 0.512], ["O", 0.7454, 0.0473, 0.6093], ["O", 0.7663, 0.2672, 0.8701], ["O", 0.3176, 0.0721, 0.8171], ["O", 0.5076, 0.5874, 0.6664], ["O", 0.2849, 0.7198, 0.7883], ["O", 0.4366, 0.5431, 0.7613], ["Tm", 0.0568, 0.5651, 0.9084], ["Tm", 0.0022, 0.7695, 0.5458], ["Tm", 0.7608, 0.7587, 0.9311], ["O", 0.2508, 0.61, 0.6052], ["Tm", 0.6908, 0.2471, 0.9283], ["O", 0.84, 0.4419, 0.599], ["O", 0.1168, 0.6079, 0.5076], ["Tm", 0.2798, 0.7547, 0.9158], ["O", 0.4397, 0.6481, 0.8635], ["Tm", 0.5277, 0.808, 0.8548], ["O", 0.9429, 0.2155, 0.6032], ["Tm", 0.4941, 0.2888, 0.5428], ["O", 0.8541, 0.861, 0.8812], ["O", 0.3707, 0.3769, 0.8216], ["O", 0.0346, 0.0543, 0.8795], ["O", 0.8026, 0.0776, 0.9329], ["O", 0.3721, 0.4013, 0.5015], ["Tm", 0.7325, 0.2428, 0.8019], ["O", 0.6772, 0.3362, 0.5411], ["O", 0.5639, 0.1, 0.7137], ["O", 0.9181, 0.3924, 0.5065], ["O", 0.9363, 0.5015, 0.7535], ["O", 0.5979, 0.1188, 0.9771], ["Tm", 0.7267, 0.0009, 0.8732], ["O", 0.1954, 0.351, 0.6511], ["Tm", 0.4697, 0.0888, 0.7738], ["O", 0.3536, 0.2106, 0.7524], ["O", 0.9053, 0.9989, 0.6767], ["O", 0.643, 0.631, 0.9652], ["Tm", 0.0234, 0.0511, 0.6271], ["O", 0.9008, 0.3071, 0.801], ["Tm", 0.8097, 0.9931, 0.5453], ["O", 0.5088, 0.8095, 0.5884], ["O", 0.9655, 0.3139, 0.6924], ["Tm", 0.2275, 0.0257, 0.8799], ["O", 0.0082, 0.5323, 0.6656], ["Tm", 0.1601, 0.289, 0.9221], ["O", 0.139, 0.6722, 0.9613], ["O", 0.5494, 0.373, 0.9092], ["Tm", 0.8046, 0.731, 0.8319], ["O", 0.5214, 0.7458, 0.7242], ["O", 0.6503, 0.3976, 0.7539], ["Tm", 0.2424, 0.2296, 0.6984], ["Tm", 0.8519, 0.6007, 0.6344], ["O", 0.1253, 0.8726, 0.646], ["O", 0.1321, 0.3588, 0.5649], ["Tm", 0.254, 0.5021, 0.5496], ["O", 0.3908, 0.8611, 0.9706], ["Tm", 0.2352, 0.2395, 0.8064], ["O", 0.4246, 0.352, 0.6912], ["O", 0.3743, 0.8933, 0.8809], ["Tm", 0.9431, 0.213, 0.8616], ["Tm", 0.0513, 0.8948, 0.7116], ["Tm", 0.6439, 0.732, 0.5535], ["O", 0.6811, 0.8951, 0.6876], ["Tm", 0.7412, 0.0873, 0.6885], ["Tm", 0.9805, 0.9664, 0.8194], ["O", 0.1377, 0.0855, 0.6801], ["O", 0.3585, 0.6505, 0.5268], ["O", 0.0403, 0.3741, 0.8799], ["O", 0.1507, 0.5222, 0.7932], ["Tm", 0.3263, 0.5607, 0.8193], ["Tm", 0.5417, 0.5614, 0.9103], ["O", 0.3476, 0.1442, 0.6508], ["O", 0.8306, 0.0848, 0.8262], ["Tm", 0.4828, 0.0016, 0.9343]]}, "definitions": "The barrier for holes is the channel's valence edge less the insulator's, and that for electrons is the insulator's conduction edge less the channel's. By our own rule, the glass's valence edge passes over one filled level for every 20 anions, which in oxides usually puts it 0.2 to 0.7 eV under the highest, and with nitrogen can put it further. Its conduction edge passes over up to as many empty levels that are spread over fewer than ten atoms.", "run_times": ["r²SCAN and HSE06 on the channel's crystal in our DFT code (8 atoms): 28 s on 16 vCPUs (AMD EPYC).", "melt, quench and vibrations of the glass with PET-MAD, 6 runs (100 atoms): 1,040 to 2,305 s each on 4 vCPUs (AMD EPYC, Intel Xeon).", "r²SCAN relaxation of the glass in our DFT code, 6 runs (100 atoms): 101 to 878 s each on 16 vCPUs (AMD EPYC, Intel Xeon).", "levels of the glass in our DFT code, once with HSE06 and twice with dielectric-dependent PBE0, 6 runs (100 atoms): 205 to 472 s each on 16 vCPUs (AMD EPYC, Intel Xeon).", "melt and quench of the insulator on the channel with PET-MAD, 10 runs (235 atoms): 949 to 1,345 s each on 16 vCPUs (AMD EPYC, Intel Xeon).", "r²SCAN relaxation of the stack in our DFT code, 10 runs (235 atoms): 316 to 780 s each on 16 vCPUs (AMD EPYC, Intel Xeon)."]}